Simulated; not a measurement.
{"material": "amorphous InGaZnO₄", "defect": "Ce in place of In", "method": "These results are calculated by density functional theory, in the hybrid HSE06 unless a key names another functional. The film is modelled by 6 periodic cells, with no surface, which were chosen from 8 for a low energy and a wide gap. First the learned potential PET-MAD-S 1.6 quenched them from the melt at about 60 K/ps, with springs to keep hot anions from pairing. r²SCAN then aged each by keeping whichever of over 100 local disturbances lowered it, and r²SCAN+rVV10 relaxed it to zero stress. Plain r²SCAN then relaxed its atoms once more. Each site is a random In atom of a cell. The film only relaxes about the defect, and isn't melted or annealed with it, so an impurity that was there during growth may be bonded otherwise. Our plane-wave PAW DFT code relaxed each charge at fixed volume and spin, first in r²SCAN (500 eV) from distorted starts and from the neighbouring charges' structures, and then in HSE06 (450 eV) from the best of those, at the k-point (¼, ¼, ¼), with Γ too for the band edges. Spin–orbit coupling and zero-point motion are left out. Charged cells have Kumagai and Oba's correction, and vertical levels that of Gake et al., both in our own code, with the film's dielectric constants from perturbation theory in r²SCAN, at Γ in one to three of its cells.", "known_error": "In our tests, mostly on vacancies, H and main-group guests in oxides and nitrides, a site's thermodynamic level in HSE06 moved by 0.05 eV in VASP at the same structures (root mean square), by 0.2 in a cell four times as large, and by 0.2 with 60% more starts, which moved a mean of six sites by 0.1. Most hardly moved, and a few by 1 eV or more. Those starts moved HSE06's vertical levels by 0.4 eV, and formation energies in both HSE06 and r²SCAN by 0.2, apart from two sites in Si₃N₄. Where we compared them, HSE06's gaps of such cells lay from about 1.5 eV under measured ones (SiO₂ and AlN) to about 1 over (Nb₂O₅), so whether a level near an edge is in a real film's gap isn't settled.", "check_against_measurements": "In HSE06, eleven vertical levels in amorphous oxides were 0.9 eV from measured absorption, photoemission and detrapping energies (root mean square), which misses our bar of 0.6, though an absorption also has the attraction that these leave out. The error in a change was 1.2 eV, against 2.1 for predicting none. HSE06's thermodynamic levels in two silicate glasses failed against redox potentials in melts: under 80% of pairs were in order, and changes were worse than predicting none. A melt compensates each charge and these cells don't, and the errors follow the defect's charge, by about 1 eV for each unit.", "definitions": "A level is the Fermi level at which two relaxed charges are equal in energy, whatever barrier lies between them. A vertical level keeps the atoms of its first charge, and has no attraction between electron and hole. Each method's edges are its own highest filled and lowest empty levels of the same cell with nothing added. They can be tail states, and they and the film's own traps can lie on the miscoordinated atoms that a fast quench leaves. U is the level at which a charge gains an electron less that at which it loses one. It is given only at sites where every carrier is on or beside the defect, and the spin on the Ce changes in both steps with no bond between anions made or broken, so its mean needn't be the difference of the mean levels. A carrier counts as spread if under about half of it lies in a sphere of 15 atoms' volume. So small a cell can't hold a shallow, hydrogen-like state. A state with no unpaired electron is spin-restricted. Each method has its own state of each charge, which is the lowest that it found, except that one with a spread carrier has to be 0.7 eV lower to count, and one with a carrier trapped elsewhere 0.5 eV. Charges that weren't tried can be lower, as the film itself can trap further carriers. A bond is any contact within 0.45 Å of the covalent radii's sum that no third atom bridges at over 80°. Formation energies have the Fermi level at the method's own valence edge, and exchange atoms with fcc Ce and tetragonal In. They leave out what the glass itself gained, where undoing the defect shows a gain. If the Ce held all the change, its formal valence would be the charge plus 3. An atom's spin or share is that in its Voronoi cell.", "charges_tried": ["+1", "0", "−1"], "site": "6 of 6", "place_angstrom": [7.78, 1.88, 2.81], "bonds_of_the_In_that_was_there_in_r2scan": "O at 2.11, O at 2.14, O at 2.16, O at 2.27, O at 2.30, O at 2.40 Å", "the_host_cells_atoms_by_number_of_bonds_in_r2scan": {"Ga": {"4": 10, "5": 4, "6": 1}, "In": {"5": 8, "6": 7}, "O": {"3": 29, "4": 31}, "Zn": {"3": 1, "4": 10, "5": 4}}, "structure_before_relaxing_made_from_the_r2scan_host": {"lattice_angstrom": [[10.852, 0.009, 0.116], [0.005, 11.096, 0.023], [0.115, 0.02, 10.898]], "positions_angstrom": {"Ga1": [1.98, 8.16, 0.97], "Ga2": [5.51, 4.21, 3.62], "Ga3": [10.78, 1.68, 2.45], "Ga4": [3.16, 4.22, 8.77], "Ga5": [2.85, 0.72, 4.8], "Ga6": [7.01, 8.14, 6.9], "Ga7": [9.15, 3.21, 10.74], "Ga8": [-0.01, 5.17, 2.72], "Ga9": [3.76, 7.09, 9.47], "Ga10": [5.55, 5.18, 7.57], "Ga11": [4.86, 7.73, 2.02], "Ga12": [4.9, 6.99, 5.09], "Ga13": [1.64, 10.48, 9.37], "Ga14": [3.97, 1.52, 7.95], "Ga15": [0.06, 2.41, 5.04], "In16": [0.74, 5.44, 10.12], "In17": [9.33, 0.13, 10.84], "In18": [3.83, 9.48, 6.91], "In19": [6.89, 8.58, 10.39], "In20": [1.81, 6.89, 6.87], "In21": [9.7, 8.4, 8.48], "In22": [9.42, 7.43, 0.89], "In23": [0.25, 2.29, 8.01], "In24": [10.63, 9.72, 3.07], "In25": [7.03, 9.74, 2.78], "In26": [8.84, 0.07, 5.67], "In27": [2.65, 11.22, 1.82], "In28": [6.36, 1.34, 10.68], "In29": [6.59, 5.05, 0.94], "O30": [7.24, 0.03, 4.24], "O31": [2.4, 2.44, 8.46], "O32": [6.36, 2.83, 1.26], "O33": [9.89, 6.07, 4.13], "O34": [5.69, 9.21, 1.35], "O35": [6.45, 10.56, 9.72], "O36": [4.61, 5.48, 9.2], "O37": [4.25, 0.77, 0.54], "O38": [7.52, 0.29, 1.38], "O39": [4.84, 8.38, 10.06], "O40": [3.23, 7.75, 5.34], "O41": [2.32, 6.85, 10.66], "O42": [8.4, 1.73, 9.76], "O43": [2.53, 4.11, 10.57], "O44": [-0.14, 0.96, 6.41], "O45": [4.26, 1.05, 6.19], "O46": [8.71, 8.5, 2.8], "O47": [10.74, 3.49, 9.83], "O48": [7.59, 7.55, 8.59], "O49": [2.96, 8.03, 8.11], "O50": [9.97, 6.67, 9.68], "O51": [7.92, 4.44, 10.33], "O52": [2.38, 10.36, 5.8], "O53": [7.41, 1.24, 6.77], "O54": [4.79, 6.08, 1.21], "O55": [9.07, 9.21, 10.45], "O56": [1.63, 5.49, 5.31], "O57": [1.62, 2.02, 1.53], "O58": [10.26, 9.62, 5.09], "O59": [10.41, 0.04, 1.59], "O60": [4.02, 0.57, 3.37], "O61": [1.85, 5.41, 2.53], "O62": [0.33, 8.14, 1.71], "O63": [2.05, 2.44, 4.96], "O64": [2.31, 9.88, 11.06], "O65": [9.35, 2.55, 1.52], "O66": [4.03, 3.65, 2.54], "O67": [5.84, 9.59, 6.77], "O68": [3.09, 8.12, 2.42], "O69": [3.36, 10.88, 8.65], "O70": [6.24, 2.58, 4.07], "O71": [5.53, 6.85, 6.8], "O72": [7.85, 7.39, 5.49], "O73": [10.42, 3.55, 6.54], "O74": [10.58, 7.14, 6.85], "O75": [5.79, 7.75, 3.66], "O76": [4.19, 3.95, 7.16], "O77": [1.3, 11.23, 3.43], "O78": [8.48, 9.68, 7.24], "O79": [10.24, 5.44, 1.14], "O80": [9.61, 1.44, 4.08], "O81": [7.25, 4.56, 7.67], "O82": [7.41, 6.98, 0.69], "O83": [0.5, 0.83, 9.68], "O84": [4.46, 5.23, 4.71], "O85": [0.61, 9.52, 8.22], "O86": [7.01, 5.08, 3.0], "O87": [1.76, 5.32, 8.25], "O88": [5.48, 2.07, 8.86], "O89": [0.21, 3.41, 3.37], "Zn90": [6.93, 10.81, 7.91], "Zn91": [4.45, 10.25, 10.31], "Zn92": [3.23, 5.01, 1.14], "Zn93": [7.74, 6.73, 3.68], "Zn94": [10.51, 5.32, 5.87], "Zn95": [1.59, 2.38, 10.54], "Zn96": [7.19, 2.69, 8.01], "Zn97": [9.67, 7.8, 5.23], "Zn98": [2.2, 3.36, 3.05], "Zn99": [2.99, 4.13, 5.66], "Zn100": [5.96, 1.13, 5.34], "Zn101": [0.63, 10.22, 6.4], "Zn102": [4.82, 1.91, 2.2], "Zn103": [8.26, 5.74, 8.96], "Zn104": [2.43, 6.71, 3.83], "Ce105": [7.78, 1.88, 2.81]}}, "gap_in_hse06_ev": 2.77, "gap_in_r2scan_ev": 1.54, "levels": [{"charges": "+1/0", "above_valence_edge_in_hse06_ev": 2.23, "below_conduction_edge_in_hse06_ev": 0.54, "above_valence_edge_in_r2scan_ev": 1.67}, {"charges": "0/−1", "above_valence_edge_in_hse06_ev": null, "below_conduction_edge_in_hse06_ev": null, "notes_on_hse06": ["Here there is no value, as a carrier is spread over the cell at charge −1."]}], "vertical_levels": [{"from_charge": "+1", "to_charge": "0", "above_valence_edge_in_hse06_ev": 3.38, "below_conduction_edge_in_hse06_ev": -0.61, "notes_on_hse06": ["Here it lies within the conduction band."]}, {"from_charge": "0", "to_charge": "+1", "above_valence_edge_in_hse06_ev": 0.95, "below_conduction_edge_in_hse06_ev": 1.82}], "states_in_hse06": [{"charge": "+1", "unpaired_electrons": 0, "lowest_of_the_charges_tried_at_fermi_levels": "below 2.23 eV", "formation_energy_in_r2scan_ev": -6.39, "correction_included_in_hse06_ev": 0.26, "bonds_of_the_added_Ce": "O at 2.15, O at 2.18, O at 2.20, O at 2.31, O at 2.33, O at 2.45, O at 3.12 Å", "unpaired_electrons_tried_in_either_method": [0], "starts": {"HSE06": 1, "r²SCAN": 7}, "largest_force_ev_per_angstrom": 0.017, "relaxed_positions_of_atoms_that_moved_over_0.15_angstrom": {"O59": [10.23, 0.07, 1.66]}}, {"charge": "0", "unpaired_electrons": 1, "carriers": "on or beside the defect", "lowest_of_the_charges_tried_at_fermi_levels": "above 2.23 eV", "formation_energy_in_r2scan_ev": -4.72, "bonds_of_the_added_Ce": "O at 2.29, O at 2.34, O at 2.41, O at 2.42, O at 2.44, O at 2.61, O at 2.82 Å", "atoms_with_most_spin": [{"atom": "Ce105", "spin": 0.99}], "unpaired_electrons_tried_in_either_method": [1], "starts": {"HSE06": 1, "r²SCAN": 8}, "largest_force_ev_per_angstrom": 0.042, "relaxed_positions_of_atoms_that_moved_over_0.15_angstrom": {"Ga2": [5.35, 4.28, 3.57], "O65": [9.53, 2.44, 1.32], "O70": [5.94, 2.66, 4.15], "O80": [9.75, 1.36, 4.1], "O84": [4.31, 5.34, 4.6], "Ce105": [7.83, 2.24, 2.92]}}, {"charge": "−1", "unpaired_electrons": 2, "carriers": "some spread over the cell", "bonds_of_the_added_Ce": "O at 2.29, O at 2.34, O at 2.41, O at 2.42, O at 2.45, O at 2.61, O at 2.81 Å", "atoms_with_most_spin": [{"atom": "Ce105", "spin": 1.0}], "unpaired_electrons_tried_in_either_method": [2], "starts": {"HSE06": 2, "r²SCAN": 10}, "largest_force_ev_per_angstrom": 0.02, "relaxed_positions_of_atoms_that_moved_over_0.15_angstrom": {"Ga2": [5.35, 4.29, 3.56], "In25": [7.15, 9.87, 2.72], "O65": [9.52, 2.47, 1.32], "O70": [5.93, 2.66, 4.15], "O80": [9.75, 1.37, 4.1], "O84": [4.3, 5.34, 4.6], "Ce105": [7.83, 2.26, 2.92]}}]}